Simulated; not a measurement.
{"formula": "Ag2Au2Sn", "space_group": "P4/mbm", "property": "electric field gradients and quadrupole couplings", "method": {"name": "r²SCAN", "program": "dft", "known_error": "These runs use's own PAW data, which differ from the ground state's."}, "notes": ["The gradients are for atoms at rest. Vzz is the tensor's principal value of largest size. A coupling is the size of eQVzz/h, for the isotope's tabulated quadrupole moment Q (Stone, IAEA, INDC(NDS)-0833, 2021).", "Spin–orbit coupling is left out, which can move the gradients at and beside Au and Sn. In our tests it moved some heavy elements' by next to nothing, and Bi's in Bi₂Se₃ by over half."], "caution": "Some of these results are doubtful; see the notes after them.", "structure": {"cell": {"a": 7.442, "c": 3.532}, "sites": [["Ag", "4g", 0.1566, 0.6566, 0], ["Au", "4h", 0.3603, 0.8603, 0.5], ["Sn", "2b", 0, 0, 0.5]], "relaxed_in": "r²SCAN", "starting_structure": "a calculated one from the Alexandria database"}, "values": {"sites": {"Ag": {"Vzz_1e21_V_per_m2": 4.79, "asymmetry": 0.62}, "Au": {"Vzz_1e21_V_per_m2": -7.75, "asymmetry": 0.82, "Vzz_axis": "at right angles to c (towards a neighbouring Au)", "isotope": "197Au", "quadrupole_coupling_size_MHz": 102, "highest_NQR_line_MHz": 56.7}, "Sn": {"Vzz_1e21_V_per_m2": 9.79, "asymmetry": 0.0}}}, "ground_state": {"method": "r²SCAN", "program": "dft", "energy_above_hull_meV_per_atom": 90, "magnetic_order": "none"}, "notes_on_the_results": {"notes": ["By Löwdin's projections in the DFT code, Au's d orbitals hold 9.76 electrons, and dxy + dx²−y² − (dxz + dyz)/2 − dz² is −0.01, with z along the axis of Vzz. These counts move charge from anions to cations, so they compare only between sites with like neighbours, and to about 0.03 electron. A positive imbalance makes Vzz more positive, but uneven p orbitals, which aren't counted, often outweigh it.", "The gradient at Au is less sure than the known error says. Those of linear gold(I) were 11 to 38% too small, and those of square-planar gold(III) up to 1.9 mm/s off, most of all where the measured one is near zero.", "At Ag and Sn, a coarser mesh of k-points may change the gradient by up to a quarter, or by 0.04 × 10²¹ V/m² where it is small.", "Where the asymmetry is near 1, Vzz's sign and axis say little."]}, "run_times": {"this_property": ["r²SCAN single point with electric field gradients (10 atoms, 2,106 k-points): 2.0 min on 4 vCPUs (Intel Xeon).", "r²SCAN single point with electric field gradients on a coarser k-mesh as a check (10 atoms, 980 k-points): 27 s on 4 vCPUs (Intel Xeon).", "r²SCAN single point (10 atoms, 448 k-points): 27 s on 4 vCPUs (Intel Xeon).", "Together these used 12 vCPU-minutes."]}}